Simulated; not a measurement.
{"compound": "FePb2(hfac)6", "formula": "C30H6F36FeO12Pb2", "g_per_mol": 1712.6, "ligands_with_charges_guessed_from_their_bond_lengths": {"hfac": "FC(F)(F)C(=O)C=C([O-])C(F)(F)F, bound 4 by 2 O, 2 by 2 O to 2 metal atoms"}, "crystal": "The start is a measured structure (at 100 K, Lieberman et al., 2014, doi:10.1021/ic5004885; COD 4338182). Some of its sites were disordered, and only one of each was kept. As it's used here, it's in P-1 and is made of molecules, with 1 C30H6F36FeO12Pb2 in a primitive cell.", "method": "Plane-wave PAW DFT in VASP 6.6.1, at 520 eV, without spin–orbit coupling. rev-vdW-DF2 relaxed the crystal, with its cell and in its starting symmetry unless a mode at Γ proved clearly unstable, and the free molecule. r²SCAN-D4, r²SCAN+rVV10 and, in all but the dearest crystals, PBE0-D4 are single points on those structures. The compound is taken to stay this crystal and to evaporate whole: melting, other crystal forms, the loss of a ligand and decomposition weren't calculated, so a value doesn't show that it can be sublimed. Each molecule is in a cube that keeps it over 9 Å from its images, with a dipole correction. The crystal's k-mesh is 2×2×2 for its energies, in a primitive cell of 10.7×10.8×10.9 Å. This crystal has no PBE0-D4, as it would probably have taken over 10 hours on the one machine of 32 CPUs that a run has. No larger or smaller molecule was tried in the vapour. Every method shares rev-vdW-DF2's harmonic vibrations. The crystal has no thermal expansion or disorder, which overstates the entropy of sublimation and the pressure. The gas is ideal, with one conformer and any mirror image. Above its melting point the real pressure is the liquid's, which is lower. The vibrations come from finite differences, of 0.007 Å in the gas and 0.015 Å in the crystal, in a cell of 87 atoms at one k-point, with Phonopy and no dipole–dipole correction. Imaginary modes count as real, and none as under 8 cm⁻¹. By our own approximation, each group that can turn has a weak further spring, so that its entropy tends to a free rotor's and doesn't grow without limit.", "known_errors": ["In a check against measurements, rev-vdW-DF2 met our marks for enthalpies and temperatures, but missed our mark for changes between like compounds. They're mostly halides, carbonyls, cyclopentadienyls and β-diketonates, with no amide or alkoxide. Some vibrations, single points and gases' shapes were redone after its first scores.", "On 69 measured crystals the enthalpy's mean error was 13% in rev-vdW-DF2, 13% in r²SCAN-D4, 19% in r²SCAN+rVV10 and 11% in PBE0-D4, with biases of +8%, +3%, +17% and +3%. Part of that is the measurements', as two of one compound differ by 13% on average, in the 39 that have several. In rev-vdW-DF2 the change between 92 like pairs was off by 14 kJ/mol (81% of its mean size), with the right sign in 40 of the 53 changes of 10 kJ/mol or more.", "On 29, the kelvins at which a measured pressure is reached were off by 8%, 12%, 8% and 12%, in that order of methods, and the pressures by a mean 1.0, 1.6, 1.0 and 1.7 powers of ten. For the 16 metal-organics, hypothetical packings included, log10 of the calculated pressure over the measured one averaged +1.2, +1.9, +0.1 and +2.4, and 9 M(acac)3's entropies of sublimation were 12 to 20% too high, which r²SCAN+rVV10's high enthalpies offset.", "Hypothetical packings were off by 24% in 25 enthalpies and 15% in 6 temperatures, in rev-vdW-DF2. The worst temperature, ZrBr4's, was off by -44%.", "A second DFT program, our DFT code, repeated 44 early crystals' static energies on the same structures. It differed by a mean 1.5% in r²SCAN+rVV10, but was always lower in rev-vdW-DF2: by 4 to 7% for compounds with carbon, and by up to 18% for halides.", "In small crystals, 680 eV (six tested) or finer grids (five) moved the static energies by 0.6% at most. Another 3 Å on the least vacuum and the mesh's least repeat (eleven) moved them by up to 0.3%, or 2% in SbI3. A larger cell for the vibrations moved six crystals' entropies by up to 1.6%, and their lowest optical modes by up to 7%, but in 39 whose first cell had forces of over 0.04 eV/Å it moved the entropy by up to 6%, and in 17 of those a low mode by 10 to 58%. ", "For a random 30 early molecules of over 35 atoms, a longer search of the gas's shapes, from another seed, gained at most 0.6 kJ/mol (0.3% of the static energy). "], "spin": {"net_unpaired_electrons": "4", "about": "The lowest that was found in r²SCAN, for the molecule in its starting shape. It's held in both phases, with the crystal's molecules parallel. The others may differ in a metal's own spin, and so needn't be a ladder of couplings.", "others_in_kJ_per_mol_above_it": {"2": 82, "0": 134}}, "sublimation": [{"change": "FePb2(hfac)6, crystal → FePb2(hfac)6, gas", "static_energy_kJ_per_mol": {"rev-vdW-DF2": 204.2, "r²SCAN-D4": 206.5, "r²SCAN+rVV10": 254.2, "range": "50.0 kJ/mol, 23% of their mean size"}, "enthalpy_at_298_K_kJ_per_mol": {"rev-vdW-DF2": 198.8, "r²SCAN-D4": 201.2, "r²SCAN+rVV10": 248.8, "range": "50.0 kJ/mol, 23% of their mean size"}, "entropy_at_298_K_and_1_bar_J_per_mol_K": 351, "zero_point_change_kJ_per_mol": -3.2}], "vapour_pressure_over_the_crystal": {"°C": [25, 175, 225, 275], "log10_Pa": {"r²SCAN-D4": [-11.9, -0.2, 2.1, 3.9], "r²SCAN+rVV10": [-20.3, -5.8, -2.9, -0.6]}, "K_at_which_it_is_133_Pa_(1_Torr)": {"rev-vdW-DF2": 493, "r²SCAN-D4": 499, "r²SCAN+rVV10": 622, "range": "129 K, 24% of their mean size"}}, "parts_of_the_first_static_energy_kJ_per_mol": {"parting_the_rigid_molecules_in_rev-vdW-DF2": 237.6, "their_relaxing_in_the_gas_in_rev-vdW-DF2": -33.4, "the_D4_term_of_r²SCAN-D4": 120.2}, "in_rev-vdW-DF2": {"mean_bonds_Å": {"measured": {"Pb–O": 2.435, "Fe–O": 2.082}, "relaxed_crystal": {"Pb–O": 2.481, "Fe–O": 2.055}, "gas": {"Pb–O": 2.42, "Fe–O": 2.057}}, "crystal": {"density_g_per_cm3": 2.53, "short_contacts_between_molecules_Å": {"F···C": 3.05, "F···H": 2.49, "F···F": 2.83, "Pb···O": 2.72}, "lowest_optical_modes_at_Γ_cm-1": "20 21 23 25 27 29 31 32 33 35 38 39", "space_group": "P-1", "hall_symbol": "-P 1", "cell_Å_and_degrees": [10.703, 10.804, 10.867, 115.173, 90.847, 97.538], "fractional_sites": "Pb 0.3153 0.4824 0.4312; Fe 0.0000 0.5000 0.5000; F 0.4264 0.3100 0.7784; F 0.4991 0.1212 0.6446; F 0.6107 0.3248 0.6957; F 0.2337 0.8855 0.2657; F 0.0729 0.9921 0.2648; F 0.2114 0.9623 0.1105; F 0.0104 0.6826 0.9910; F 0.8158 0.6514 0.9039; F 0.9254 0.8606 0.9991; F 0.2949 0.9828 0.7896; F 0.1866 0.9743 0.6120; F 0.3371 0.8470 0.5820; F 0.5402 0.6612 0.8997; F 0.4446 0.8393 0.9303; F 0.3786 0.7036 0.0270; F 0.0453 0.1884 0.5752; F 0.1356 0.2584 0.7811; F 0.9698 0.3462 0.7506; O 0.4471 0.3795 0.5399; O 0.2610 0.2284 0.3017; O 0.3638 0.6375 0.6805; O 0.9415 0.5837 0.6854; O 0.1250 0.6715 0.5453; O 0.1520 0.4150 0.5590; C 0.3438 0.1434 0.4534; C 0.0822 0.7992 0.7786; C 0.2489 0.5070 0.7869; C 0.4235 0.2611 0.5426; C 0.2737 0.1343 0.3381; C 0.9862 0.7008 0.7836; C 0.1437 0.7787 0.6603; C 0.3388 0.6126 0.7813; C 0.1660 0.4152 0.6773; C 0.4906 0.2525 0.6654; C 0.1981 0.9909 0.2438; C 0.9327 0.7253 0.9207; C 0.2421 0.8970 0.6626; C 0.4251 0.7064 0.9124; C 0.0781 0.3004 0.6962; H 0.3383 0.0509 0.4705; H 0.1097 0.8953 0.8699; H 0.2469 0.4951 0.8815"}, "gas": {"FePb2(hfac)6": {"search": "The learned potential OrbMol-v2 relaxed 32 shaken starts, with any groups turned, and no other isomer tried. DFT relaxed the shape that it has in the crystal's start, and the potential's lowest. The second ended lower, by 0.8 kJ/mol.", "ligand_atoms_at_bonding_distance": "Pb has 4 O (×2); Fe has 6 O", "dipole_D": 0.0, "symmetry_within_0.3_Å": {"symmetry_number": 1}, "lowest_modes_cm-1": "7i 5i 8 12 14 15 15 16 18 20 21 27", "structure_Å": "Pb -3.276 0.569 -0.869; Pb 3.276 -0.569 0.869; Fe 0.000 0.000 0.000; F -4.286 5.347 -1.017; F -4.096 5.753 -3.167; F -5.882 4.729 -2.397; F -1.650 3.002 -5.865; F -0.349 1.560 -4.839; F -2.152 0.864 -5.885; F 5.882 -4.729 2.397; F 4.286 -5.347 1.017; F 4.096 -5.753 3.167; F 1.650 -3.002 5.865; F 0.349 -1.560 4.839; F 2.152 -0.864 5.885; F 2.710 2.062 3.093; F 1.268 2.043 4.754; F 1.062 3.513 3.132; F -3.898 -0.667 2.308; F -3.333 0.496 4.088; F -2.635 -1.574 3.858; F 3.333 -0.496 -4.088; F 2.635 1.574 -3.858; F 3.898 0.667 -2.308; F -1.062 -3.513 -3.132; F -2.710 -2.062 -3.093; F -1.268 -2.043 -4.754; F -3.224 5.396 2.125; F -4.655 3.811 2.632; F -2.643 3.795 3.519; F 3.224 -5.396 -2.125; F 4.655 -3.811 -2.632; F 2.643 -3.795 -3.519; F 0.376 3.147 -2.357; F 0.105 4.970 -1.162; F 1.370 3.340 -0.407; F -1.370 -3.340 0.407; F -0.376 -3.147 2.357; F -0.105 -4.970 1.162; O -4.202 2.644 -1.497; O -2.523 0.919 -3.145; O 4.202 -2.644 1.497; O 2.523 -0.919 3.145; O -3.328 2.049 1.136; O 3.328 -2.049 -1.136; O 0.938 1.013 1.426; O -1.503 -0.366 1.255; O 1.503 0.366 -1.255; O -0.938 -1.013 -1.426; O -1.166 1.716 -0.712; O 1.166 -1.716 0.712; C -3.026 3.245 -3.510; C 3.026 -3.245 3.510; C -0.708 0.851 3.161; C 0.708 -0.851 -3.161; C -1.747 3.728 0.460; C 1.747 -3.728 -0.460; C -3.868 3.457 -2.415; C -2.457 1.996 -3.808; C 3.868 -3.457 2.415; C 2.457 -1.996 3.808; C 0.502 1.271 2.607; C -1.621 0.058 2.458; C 1.621 -0.058 -2.458; C -0.502 -1.271 -2.607; C -2.812 3.188 1.229; C 2.812 -3.188 -1.229; C -0.993 2.966 -0.411; C 0.993 -2.966 0.411; C -4.535 4.843 -2.258; C -1.646 1.866 -5.119; C 4.535 -4.843 2.258; C 1.646 -1.866 5.119; C 1.399 2.218 3.417; C -2.889 -0.416 3.187; C 2.889 0.416 -3.187; C -1.399 -2.218 -3.417; C -3.356 4.068 2.383; C 3.356 -4.068 -2.383; C 0.226 3.618 -1.093; C -0.226 -3.618 1.093; H -2.851 4.069 -4.195; H 2.851 -4.069 4.195; H -0.947 1.146 4.181; H 0.947 -1.146 -4.181; H -1.477 4.771 0.609; H 1.477 -4.771 -0.609"}}}, "doubts": ["Some of these results are doubtful; see the notes after them."], "notes_on_the_results": {"doubts": ["Free FePb2(hfac)6 has 5 modes under 15 cm⁻¹ in size. Unless it's only a group's turning, such a mode swings too far in the harmonic model, and each may overstate the pressure two to four times."]}, "run_times": ["r²SCAN single point on a molecule, to choose its spin, in VASP, 3 runs (87 atoms): 216 to 926 s each on 32 vCPUs (AMD EPYC).", "rev-vdW-DF2 relaxation of a crystal and its cell in VASP (87 atoms): 9,543 s on 16 vCPUs (AMD EPYC).", "rev-vdW-DF2 force constants of a crystal by finite differences in VASP, 3 runs (87 atoms): 5,847 to 7,353 s each on 16 vCPUs (AMD EPYC, Intel Xeon).", "phonons and free energies from the force constants, in Phonopy (87 atoms): 4 s on 4 vCPUs (Intel Xeon).", "single points on a crystal, up to r²SCAN+rVV10, in VASP (87 atoms): 2,489 s on 16 vCPUs (AMD EPYC).", "rev-vdW-DF2 single point on a molecule in its crystal's shape, in VASP (87 atoms): 3,408 s on 32 vCPUs (Intel Xeon).", "a search of a molecule's shapes, with the learned potential OrbMol-v2 (87 atoms): 808 s on 8 vCPUs (AMD EPYC).", "rev-vdW-DF2 relaxation of a molecule in VASP, 2 runs (87 atoms): 7,967 to 9,284 s each on 32 vCPUs (AMD EPYC).", "rev-vdW-DF2 force constants of a molecule by finite differences in VASP, 12 runs (87 atoms): 5,611 to 11,358 s each on 32 vCPUs (AMD EPYC, Intel Xeon).", "single points on a molecule, up to r²SCAN+rVV10, in VASP (87 atoms): 5,356 s on 32 vCPUs (Intel Xeon).", "single points on a molecule, up to PBE0, in VASP (87 atoms): 10,126 s on 32 vCPUs (AMD EPYC)."]}